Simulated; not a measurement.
{"kind": "a ferroelectric domain wall's energy and its barrier to moving", "material": "ZrO₂", "phase": "the polar orthorhombic phase (Pca2₁), with its long axis a, its polar and spacer layers of oxygen stacked along b, and its polar axis c. Its non-polar parent is taken as the cubic fluorite", "condition": "on its own relaxed lattice", "wall": "180° wall on (110), with the tetragonal pattern reversed and the polar layers in register", "domains": "B is A under the operation (a,b,−c) about a cation's site of the cubic fluorite. The tetragonal pattern is the oxygen columns' alternating shift along a.", "route": "As the wall moves, each oxygen stays within its own tetrahedron of cations.", "method": "Plane-wave PAW DFT at 0 K, with no applied field and no zero-point energy, in our DFT code, whose builds are named with the runs below. The main method is r²SCAN+rVV10, on whose forces the structures were relaxed. The periodic cell has 180 sites and two walls, and is 55 Å long. Its first two vectors are the single domain's, and its third was free. The two domains were joined at a plane and relaxed, from 1 start. The learned potential PET-MAD then relaxed 15 shaken or shifted copies of one wall, and DFT tried 2 of the other forms that it found. The step is a climbing elastic band of 11 images, on which one wall moves by 3.65 Å to its next like place, everywhere at once. PET-MAD relaxed 4 starting paths, and DFT 2 of them, with steps that the potential proposed. For those starts and steps, a rough term for long-range electric fields was added to the potential. All that was done again in r²SCAN and PBEsol, each from its own relaxed crystal. The values in LDA and HSE06 are single points on the main method's structures, stretched to each one's own lattice, which tend to agree better than separate relaxations would. Our DFT code's energies are on a 4×3×1 k-mesh through Γ, where the relaxations had it shifted, at a cutoff of 540 eV (510 in HSE06). Its search for lower electronic states was on for each of those points, which were closed shells, without spin. A real wall moves far more easily, by small nuclei and with the help of heat.", "numerical_checks": "In a few early wurtzites and PbTiO₃, VASP's wall energies and barriers on the same structures lay within 3% of these. In 19 walls a search three times as wide changed no energy by over 0.1%, and lowered no barrier by over 3.4 mJ/m² (7%). In short cells of 17 wurtzites and PbTiO₃ the RPA's wall energies lay 3 to 14% over r²SCAN's, and its barriers within 9%. In AgI, CuI and CuBr its energies were 25 to 290% higher, and its barriers up to 41%. In nine fluorites its energies lay within 3%, but for the Pbca wall's, which were about 10 mJ/m² (35 to 71%) lower, and its barriers were up to 54% higher. In longer cells GaN's values moved by under 1%, and the energy and barrier of PbTiO₃'s 90° wall by 1.5 and 11%.", "series": ["Domain walls in ZrO₂, on its own relaxed lattice, changing the wall", "The 180° wall on (110), with the tetragonal pattern reversed and the polar layers in register, moving so that each oxygen stays within its own tetrahedron of cations, in crystals of the fluorite family on their own lattices, changing the crystal"], "lab_check": "No measured wall energy, barrier or binding energy was found for HfO₂ or ZrO₂, so these values are unchecked. Of the first twelve 180° walls calculated in Hf₀.₅Zr₀.₅O₂, the main method's lowest is the one that is locally Pbca, which is the one that has been imaged (PMC8814215). That is a weak test, since earlier calculations agree. A preprint's line scans find more La at two of HfO₂'s walls than in the domains (arXiv:2603.15041), and our mark, set beforehand, was that La paired with a vacancy binds by over 0.05 eV at more than half of the walls. It does so at four of the six that were calculated, one of them by only 0.07 eV, and the other two give no binding, since the vacancy hops. That too is weak, as it tests only a sign, and our rule for telling a hop was settled after those runs.", "wall_energy_mJ_per_m2": {"r²SCAN+rVV10": 156.3, "r²SCAN": 172.3, "PBEsol": 154.2, "LDA": 154.3, "HSE06": 193.8}, "barrier_to_one_step_mJ_per_m2": {"r²SCAN+rVV10": 535.5, "r²SCAN": 514.3, "PBEsol": 489.5, "LDA": 475.0, "HSE06": 482.4}, "agreement": "The methods agree on the sign of the wall's energy, and span 20% of the largest value. The methods agree on the sign of the barrier, and span 11% of the largest value.", "frame": "The wall lies in the xy plane, with the domain A above it and B below, and a step moves it upwards, so that B grows. From the non-polar parent, A's cations are shifted against its anions towards +x, and B's towards −x, and at a 90° wall both towards +z as well. A row is a line of atoms along x.", "in_r²SCAN+rVV10": {"single_domain": {"lattice_Å": {"a": 5.271, "b": 5.06, "c": 5.083}, "change_of_polarisation_as_the_wall_passes_by_Berry_phases_µC_per_cm2": 107.4}, "expansion_across_the_wall_pm": -7, "offset_of_A's_cation_lattice_from_B's_along_x_and_y_pm": [6, 3], "rows_across_the_wall": {"columns": "element, height above the wall (Å), shift along x (Å) from the middle of its four cations in the cubic parent", "rows": ["O -8.2 0.576", "O -8.2 0.005", "O -6.4 0.006", "O -6.4 0.583", "O -4.6 0.599", "O -4.6 0.003", "O -2.7 -0.008", "O -2.7 0.649", "O -0.9 0.859", "O -0.9 0.013", "O 0.9 -0.013", "O 0.9 -0.859", "O 2.7 -0.649", "O 2.7 0.009", "O 4.6 -0.003", "O 4.6 -0.599", "O 6.4 -0.584", "O 6.4 -0.005", "O 8.2 -0.005", "O 8.2 -0.577"]}, "bonds_and_charges": {"about": "An ion's neighbours are the counter-ions within 1.27 times the mean of its three shortest bonds.", "in_a_domain": {"Zr": {"ions_by_number_of_neighbours": {"7": 4}, "shortest_mean_longest_bond_Å": [2.035, 2.16, 2.254], "least_and_most_Bader_charge": [2.69, 2.69]}, "O": {"least_and_most_Bader_charge": [-1.35, -1.34]}}, "within_2.9_Å_of_the_wall": {"Zr": {"ions_by_number_of_neighbours": {"7": 8}, "shortest_mean_longest_bond_Å": [2.025, 2.161, 2.304], "least_and_most_Bader_charge": [2.68, 2.69]}, "O": {"least_and_most_Bader_charge": [-1.35, -1.33]}}, "the_same_at_the_top_of_the_step": {"Zr": {"ions_by_number_of_neighbours": {"7": 4, "8": 4}, "shortest_mean_longest_bond_Å": [2.04, 2.188, 2.437], "least_and_most_Bader_charge": [2.68, 2.71]}, "O": {"least_and_most_Bader_charge": [-1.37, -1.31]}}}, "step": {"wall's_area_in_the_cell_Å2": 37.1, "images'_energies_meV": [0, 41, 219, 595, 965, 1191, 1241, 1203, 1021, 686, 279, 46, 0], "share_of_the_step's_dipole_by_formal_charges": [0.0, 0.04, 0.11, 0.22, 0.32, 0.43, 0.5, 0.56, 0.65, 0.76, 0.87, 0.95, 1.0], "furthest_move": "O, by 2.12 Å", "order": "The cell's 2 moving rows go together.", "field_that_would_tilt_every_image_below_the_start_to_first_order_MV_per_cm": 33.0}}, "in_r²SCAN": {"lattice_Å": {"a": 5.286, "b": 5.072, "c": 5.097}, "change_of_polarisation_as_the_wall_passes_by_Berry_phases_µC_per_cm2": 103.1}, "in_PBEsol": {"lattice_Å": {"a": 5.256, "b": 5.05, "c": 5.07}, "change_of_polarisation_as_the_wall_passes_by_Berry_phases_µC_per_cm2": 108.8}, "band_edges": {"about": "On the k-mesh, with the potentials lined up in the middles of the domains.", "r²SCAN+rVV10": {"gap_of_a_single_domain_eV": 4.44, "gap_of_the_cell_with_walls_eV": 4.425, "shifts_of_its_valence_and_conduction_edges_eV": [-0.02, -0.04]}, "HSE06": {"gap_of_a_single_domain_eV": 5.567, "gap_of_the_cell_with_walls_eV": 5.552, "shifts_of_its_valence_and_conduction_edges_eV": [-0.02, -0.04]}}, "structure_in_r²SCAN+rVV10": {"about": "The atoms within 5.5 Å of the plane where the domains were joined, in Å.", "cell": [[5.083, 0.0, 0.0], [0.0, 7.307, 0.0], [0.0, -1.355, 54.612]], "atoms": ["Zr -0.035 3.564 -4.351", "Zr -0.018 7.345 -4.478", "O 1.819 4.630 -4.686", "O 4.393 5.552 -3.804", "O 1.246 1.895 -4.646", "O 3.788 1.758 -4.740", "Zr 2.488 5.218 -2.761", "Zr 2.517 1.701 -2.913", "O 1.199 3.444 -2.466", "O 3.744 3.416 -2.656", "O 1.884 7.054 -3.444", "O 4.474 8.024 -2.543", "Zr 0.051 0.069 -0.728", "Zr -0.133 3.875 -0.847", "O 2.046 1.085 -1.043", "O 4.766 2.005 -0.070", "O 1.233 5.647 -1.119", "O 3.780 5.683 -1.025", "Zr 2.670 1.730 0.844", "Zr 2.486 5.536 0.725", "O 1.304 -0.042 1.116", "O 3.840 -0.078 1.021", "O 0.491 4.521 1.039", "O 2.854 3.600 0.066", "Zr 0.020 3.904 2.910", "Zr 0.049 0.387 2.757", "O 0.653 5.858 3.440", "O 3.146 4.887 2.539", "O 1.338 2.161 2.462", "O 3.875 2.189 2.653", "Zr 2.555 5.567 4.475", "Zr 2.571 2.041 4.347", "O 1.291 3.709 4.642", "O 3.831 3.847 4.736", "O 0.718 0.975 4.682", "O 3.227 0.053 3.800"]}, "run_times": ["r²SCAN+rVV10 relaxation of the unit cell in our DFT code, with starts or steps proposed by the learned potential PET-MAD, and its Berry phases (12 atoms): 42 s on 8 vCPUs (AMD EPYC).", "r²SCAN+rVV10 relaxations and elastic bands of a clean wall in our DFT code, with starts or steps proposed by the learned potential PET-MAD and a rough term for long-range fields (180 atoms): 13,238 s on 16 vCPUs (Intel Xeon 6975P-C).", "r²SCAN+rVV10 single points in our DFT code, with a search for lower electronic states (180 atoms): 913 s on 16 vCPUs (AMD EPYC).", "LDA relaxation of the unit cell in our DFT code, with starts or steps proposed by the learned potential PET-MAD, and its Berry phases (12 atoms): 42 s on 8 vCPUs (AMD EPYC).", "LDA single points in our DFT code, with a search for lower electronic states (180 atoms): 250 s on 16 vCPUs (AMD EPYC).", "HSE06 relaxation of the unit cell in our DFT code, with starts or steps proposed by the learned potential PET-MAD (12 atoms): 51 s on 8 vCPUs (AMD EPYC).", "HSE06 single points in our DFT code, with a search for lower electronic states (180 atoms): 7,012 s on 32 vCPUs (Intel Xeon).", "r²SCAN relaxation of the unit cell in our DFT code, with starts or steps proposed by the learned potential PET-MAD, and its Berry phases (12 atoms): 49 s on 8 vCPUs (AMD EPYC).", "r²SCAN relaxations and elastic bands of a clean wall in our DFT code, with starts or steps proposed by the learned potential PET-MAD and a rough term for long-range fields (180 atoms): 14,386 s on 16 vCPUs (Intel Xeon).", "r²SCAN single points in our DFT code, with a search for lower electronic states (180 atoms): 1,863 s on 16 vCPUs (Intel Xeon).", "PBEsol relaxation of the unit cell in our DFT code, with starts or steps proposed by the learned potential PET-MAD, and its Berry phases (12 atoms): 51 s on 8 vCPUs (AMD EPYC).", "PBEsol relaxations and elastic bands of a clean wall in our DFT code, with starts or steps proposed by the learned potential PET-MAD and a rough term for long-range fields (180 atoms): 11,114 s on 16 vCPUs (Intel Xeon).", "PBEsol single points in our DFT code, with a search for lower electronic states (180 atoms): 453 s on 16 vCPUs (Intel Xeon)."]}